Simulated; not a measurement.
{"property": "adsorption energy", "adsorbate": "Ti(OMe)4", "adsorbate_name": "tetramethoxotitanium", "adsorbate_formula": "C4H12O4Ti", "surface": "bare monoclinic HfO₂(-111)", "series": ["Adsorption of compounds of Ti on bare monoclinic HfO₂(-111), changing the ligands", "Adsorption of Ti(OMe)4 on bare oxides, changing the oxide", "Adsorption of Ti(OMe)4 on monoclinic HfO₂(-111), changing how the surface is ended"], "definition": "The energy of the slab with one adsorbate, less those of the relaxed clean slab and the free adsorbate, so that a negative one means binding. It has no zero-point, thermal or spin–orbit term.", "method": "Plane-wave PAW DFT, with a dipole correction and Gaussian smearing of 0.01 eV, extrapolated to none. r²SCAN+rVV10 relaxed the slabs at a cutoff of 570 eV with the Γ point. rev-vdW-DF2, RPBE-D3, HSE06-D3 and ωB97M-V are self-consistent single points on those structures, at 510 eV (570 for ωB97M-V). D3 is the dftd3 library's, with zero damping for RPBE and Becke–Johnson damping for HSE06. The free adsorbate is in a box, at Γ, relaxed from a conformer that the learned potential OrbMol chose. The DFT code's cutoffs are the middle of a smooth edge, and its single points have its search for lower electronic states. The slab's runs have no spin, and that with the adsorbate was tested for a magnetic state.", "slab": "The slab was cut from the bulk crystal, with 3 trilayers, of which the lowest is held. Its back is bare and relaxed. Its cell has 72 O and 36 Hf, and one adsorbate on one side, which is 0.76 per nm².", "search": "The learned potential PET-MAD with D3 and another learned potential proposed poses from 240 starts and 48 further moves. DFT took a few steps in 10 trials, and went on to relax 4. The search was for the whole molecule, and didn't look for its reactions, whose products may lie much lower. Starts were put in contact, so a barrier may lie between the gas and a structure here.", "known_errors": "Against 25 measured energies of small molecules on bare MgO, TiO₂ and ZnO, r²SCAN+rVV10 passed our check. It missed them by 0.12 eV on average (20% of their mean), always binding too strongly, and changes between like cases by 0.08 eV (23%). The other methods' errors in the energies were 9% in rev-vdW-DF2, 17% in RPBE-D3, 24% in HSE06-D3 and 19% in ωB97M-V. None of those adsorbates had Ti, so this case counts as unchecked. In 76 adsorptions of molecules on silicon and, less often, its oxide and nitride, mostly weak ones, the mean differences from our values corrected to CCSD(T) were 8% (0.05 eV) for r²SCAN+rVV10, 10% for rev-vdW-DF2, 12% for ωB97M-V, 15% for RPBE-D3 and 17% for HSE06-D3. In 70 random cases, two searches that were at least as thorough as this one differed by over 0.05 eV in five (by up to 1.2 eV, or about 50%), and in a sixth only one of them found a minimum with the molecule whole. So a lower structure is missed in a few per cent or more. In 25 cases, 1.3 to 2 times the area moved the energy by 0.02 eV on average (1%), and 0.19 at most. In 27 cases on nine crystalline faces, a slab half as thick again moved it by 0.01 eV on average (1%) and 0.08 at most, but on rutile TiO₂(110) the thickness moved it by up to 0.3 eV (12%).", "notes": ["The energies count from a single molecule, but its vapour can be largely dimers or larger clusters, from which it would bind less strongly."], "adsorption_energy_eV": {"r²SCAN+rVV10": -3.92, "rev-vdW-DF2": -3.22, "RPBE-D3": -2.67, "HSE06-D3": -3.89, "ωB97M-V": -4.01}, "agreement": "The 5 functionals agree on the sign. They span 1.34 eV, or 34% of r²SCAN+rVV10's value.", "log10_of_the_desorption_rate_per_s": {"about": "Only an estimate, which takes the binding energy for the barrier. Its prefactor of 1e16 per second is assumed, and could be off by two or three powers of ten. Each 0.1 eV of error in the energy is about another, and r²SCAN+rVV10 mostly binds too strongly, so the true rate is probably higher, and may lie outside the range. A reaction may come first.", "150 °C": {"r²SCAN+rVV10": -31, "range_over_the_functionals": [-32, -16]}, "300 °C": {"r²SCAN+rVV10": -18, "range_over_the_functionals": [-19, -7]}}, "in_r²SCAN+rVV10": {"geometry": {"about": "A bond here is a distance within 0.4 Å of the sum of two covalent radii, or 0.3 Å with H.", "binding": "Its Ti is bonded to 2 O of the surface; 3 of its O are each bonded to 1 Hf of the surface.", "bonds_to_the_surface": {"adsorbate Ti (which had bonds to 4 O) to surface O (which had bonds to 2 Hf)": {"ang": [1.91], "bond_index_ICOBI": [0.84]}, "adsorbate O (which had bonds to 1 C and 1 Ti) to surface Hf (which had bonds to 6 O)": {"ang": [2.15, 2.15, 2.2], "bond_index_ICOBI": [0.48, 0.48, 0.47]}, "adsorbate Ti (which had bonds to 4 O) to surface O (which had bonds to 3 Hf)": {"ang": [2.14], "bond_index_ICOBI": [0.32]}}, "height_of_its_lowest_O_over_the_outermost_O_ang": 0.75, "its_most_changed_bonds_free_and_adsorbed_ang": {"Ti–O": [[1.804, 2.09], [1.804, 1.981], [1.804, 1.954], [1.804, 1.807]], "C–O": [[1.401, 1.425], [1.401, 1.422], [1.401, 1.415], [1.401, 1.404]]}, "largest_move_in_the_slab_but_for_H_ang": {"O": 0.4}, "shortest_distance_to_its_periodic_images_ang": 5.01}, "parts_of_the_energy_eV": {"straining_the_slab": 2.34, "straining_the_adsorbate": 2.67, "between_its_periodic_images_without_the_slab": -0.01, "joining_the_two_in_those_shapes": -8.92}, "rVV10's_term_within_the_whole_eV": -0.85, "bader_charges_e": {"net_on_the_adsorbate's_atoms": -0.13, "at_its_closest_bonds_before_and_after": {"surface O (which had bonds to 2 Hf)": [-1.25, -1.25], "adsorbate O (which had bonds to 1 C and 1 Ti)": [-1.17, -1.23], "surface Hf (which had bonds to 6 O)": [2.69, 2.71], "adsorbate Ti (which had bonds to 4 O)": [2.26, 2.31]}}, "dipole_of_the_free_adsorbate_debye": 0.04, "shift_of_the_vacuum_level_on_adsorption_eV": -0.78, "other_relaxed_structures": [{"binding": "Its Ti is bonded to 1 O of the surface; 3 of its O are each bonded to 1 Hf of the surface.", "closest_bonds": ["adsorbate Ti (which had bonds to 4 O) to surface O (which had bonds to 3 Hf), 1.92 Å", "adsorbate O (which had bonds to 1 C and 1 Ti) to surface Hf (which had bonds to 6 O), 2.22 Å"], "energy_from_the_same_zero_eV": -3.91}], "structure": {"about": "In Å, from the slab's nearest atom, with z along the outward normal.", "cell_ang": [[11.87, 0.0, 0.0], [-4.945, 11.033, 0.0], [0.0, 0.0, 33.0]], "adsorbate": ["Ti -0.23 1.63 0.97", "C -3.13 1.33 1.85", "O -2.05 0.84 1.08", "H -3.39 2.35 1.57", "H -4.00 0.68 1.70", "H -2.85 1.30 2.91", "C -0.09 0.26 3.61", "O 0.12 1.32 2.71", "H -0.43 0.66 4.57", "H 0.84 -0.29 3.77", "H -0.84 -0.43 3.22", "C 2.32 3.17 1.63", "O 1.41 2.65 0.67", "H 3.29 2.70 1.51", "H 1.94 2.96 2.63", "H 2.41 4.25 1.50", "C -0.83 4.47 1.91", "O -1.20 3.48 0.95", "H -0.06 5.13 1.50", "H -0.45 3.99 2.81", "H -1.70 5.07 2.17"], "nearest_atoms_of_the_slab": ["O 0.00 0.00 0.00", "O -0.52 2.16 -1.09", "Hf 1.50 2.79 -1.47", "Hf -1.98 0.54 -1.05", "Hf -1.71 4.02 -1.13", "O -2.97 2.41 -0.79", "O 3.51 2.36 -0.87", "O 0.42 7.03 -0.11", "O 0.30 4.56 -1.35", "O -2.99 -1.32 -0.66", "O 3.37 6.16 -0.56", "O -2.32 6.13 -0.60", "O -5.84 3.41 -0.14", "Hf 4.53 4.29 -1.06", "O 1.86 0.80 -2.05", "Hf -4.81 2.58 -1.61", "O -5.94 0.88 -1.31", "Hf 1.50 6.22 -1.56", "O 2.66 4.36 -2.24", "Hf 3.91 0.33 -1.30", "O -3.64 0.58 -2.31", "Hf -4.87 -0.94 -1.58", "Hf -1.10 7.92 -1.00", "Hf 0.88 -1.11 -1.56"]}}, "orbital_levels_from_the_vacuum_eV": {"about": "A thin slab's edges differ from a thick crystal's, and may be those of either face. An empty level within 1.2 eV of the vacuum is left out.", "r²SCAN+rVV10": {"clean_slab_over_the_whole_zone": {"highest_filled": -6.84, "lowest_empty": -2.36}, "free_adsorbate": {"highest_filled": -6.44, "lowest_empty": -1.54}, "clean_slab_on_the_mesh": {"highest_filled": -6.86, "lowest_empty": -2.3}, "with_the_adsorbate_on_the_mesh": {"highest_filled": -6.07, "lowest_empty": -2.69, "shares_of_those_on_the_adsorbate": [0.31, 0.84]}}, "HSE06": {"clean_slab_over_the_whole_zone": {"highest_filled": -7.52, "lowest_empty": -1.91}, "free_adsorbate": {"highest_filled": -7.28}, "with_the_adsorbate_on_the_mesh": {"highest_filled": -6.8, "lowest_empty": -2.22, "shares_of_those_on_the_adsorbate": [0.02, 0.83]}}}, "runs_below": "They are those on the slab with its adsorbate, and any that ran out of memory. The references' had like inputs, and are left out with their warnings. The first steps were stopped after six on purpose, which the DFT code can call a failure.", "run_times": ["run in the DFT code that needed more memory, 4 runs: 54 to 780 s each on 8 vCPUs (AMD EPYC, Intel Xeon).", "relaxations with a learned potential, and not DFT (129 atoms): 56 s on one shared H100.", "search for poses with the learned potential PET-MAD-S 1.6.0 and D3 (129 atoms): 1,713 s on 16 vCPUs (AMD EPYC).", "r²SCAN+rVV10 first steps from several poses in the DFT code, 3 runs (129 atoms): 904 to 1,707 s each on 8 vCPUs (Intel Xeon).", "r²SCAN+rVV10 relaxation, 4 runs (129 atoms): 298 to 1,615 s each on 8 vCPUs (AMD EPYC, Intel Xeon).", "r²SCAN+rVV10 single point, 2 runs (129 atoms): 159 to 390 s each on 16 vCPUs (AMD EPYC, Intel Xeon).", "rev-vdW-DF2 and RPBE single points (129 atoms): 314 s on 8 vCPUs (Intel Xeon).", "HSE06 single point (129 atoms): 3,091 s on 8 vCPUs (Intel Xeon).", "ωB97M-V single point (129 atoms): 1,521 s on 16 vCPUs (AMD EPYC)."]}